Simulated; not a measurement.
{"formula": "CsNa2Hg2F7", "space_group": "I4/mmm", "property": "band gap", "method": {"name": "HSE06, without phonons or spin–orbit coupling, but for the values that name the coupling", "program": "dft", "known_error": "In our tests on 150 semiconductors to which it gave 1 to 4 eV, HSE06 missed the measured gap by 0.3 eV on average, and was up to about 1 eV too narrow in ionic ones."}, "notes": ["HSE06's band edges were sought on its k-mesh, at points where the ground state's bands lie at or near their edges, and where its own levels pointed to a narrower gap. So a place that symmetry doesn't fix is usually taken from those bands, and is only rough.", "The change that spin–orbit coupling makes to the gap is from HSE06 made self-consistent with it.", "In our tests on 16 gaps under 4 eV, HSE06 with the coupling was 0.2 eV narrower than measured on average, and it can be 1 eV narrower in an ionic crystal.", "Coordinates of k are in the reciprocal axes of the conventional cell."], "structure": {"cell": {"a": 4.601, "c": 18.908}, "sites": [["Cs", "2a", 0, 0, 0], ["Na", "4d", 0, 0.5, 0.25], ["Hg", "4e", 0, 0, 0.3806], ["F", "2b", 0, 0, 0.5], ["F", "4e", 0, 0, 0.2596], ["F", "8g", 0, 0.5, 0.1246]], "relaxed_in": "r²SCAN", "starting_structure": "a calculated one from the Alexandria database"}, "values": {"band_gap_eV": 2.78, "gap_type": "indirect", "valence_top_at": "zone-boundary point k = (0.5, 0.5, 0.5)", "conduction_bottom_at": "Γ", "least_direct_gap_eV": 4.65, "least_direct_gap_at": "near k = (0.18, 0, 0)", "band_gap_with_spin_orbit_eV": 2.67, "least_direct_gap_with_spin_orbit_eV": 4.52}, "ground_state": {"method": "r²SCAN", "program": "dft", "energy_above_hull_meV_per_atom": 22, "band_gap_eV": 1.58, "band_gap_with_spin_orbit_eV": 1.47, "magnetic_order": "none"}, "run_times": {"this_property": ["HSE06 single point with band energies, 2 runs (12 atoms): 11 s (25 k-points, bands at 3 k-points) and 25 s (75 k-points, bands at 5 k-points) on 16 vCPUs (Intel Xeon).", "HSE06+SOC single point with band energies (12 atoms, 25 k-points, bands at 3 k-points): 66 s on 16 vCPUs (Intel Xeon).", "Together these used 27 vCPU-minutes."]}}